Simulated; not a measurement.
{"formula": "K3V(O2)4", "space_group": "I-42m", "property": "band gap", "method": {"name": "HSE06, without phonons or spin–orbit coupling, but for the values that name the coupling", "program": "dft", "known_error": "In our tests on 25 oxides of early transition metals to which it gave 2 to 4 eV, HSE06 missed the measured gap, mostly an edge of absorption, by 0.4 eV on average, and was usually too wide."}, "notes": ["Coordinates of k are in the reciprocal axes of the conventional cell."], "values": {"band_gap_eV": 3.06, "gap_type": "indirect", "valence_top_at": "zone-boundary point k = (0.5, 0.5, 0)", "conduction_bottom_at": "zone-boundary point k = (0, 0, 1)", "least_direct_gap_eV": 3.24, "least_direct_gap_at": "zone-boundary point k = (0, 0, 1)", "band_gap_with_spin_orbit_eV": 3.06}, "structure": {"cell": {"a": 6.703, "c": 7.592}, "sites": [["K", "2a", 0, 0, 0], ["K", "4d", 0, 0.5, 0.25], ["V", "2b", 0, 0, 0.5], ["O", "8i", 0.135, 0.135, 0.3162], ["O", "8i", 0.2043, 0.2043, 0.4866]], "relaxed_in": "r²SCAN", "starting_structure": "a calculated one from the Materials Cloud three-dimensional crystals database, as copied in the data set Massive Atomic Diversity"}, "ground_state": {"method": "r²SCAN", "program": "dft", "energy_above_hull_meV_per_atom": 159, "band_gap_eV": 1.46, "magnetic_order": "none"}, "notes_on_the_results": {"notes": ["Spin–orbit coupling doesn't change the gap in r²SCAN on this structure, and so is taken not to change HSE06's."]}, "run_times": {"this_property": ["HSE06 single point with band energies (12 atoms, 5×5×5 k-mesh, bands at 5 k-points): 39 s on 16 vCPUs (AMD EPYC).", "r²SCAN+SOC single point with band energies (12 atoms, 75 k-points, with a search for the band edges over many further k-points): 22 s on 16 vCPUs (AMD EPYC).", "Together these used 16 vCPU-minutes.", "Of these, the runs added for a study of the band edges with spin–orbit coupling (methods run: r²SCAN+SOC) used 5.9 vCPU-minutes.", "A calculation may also rest on runs that weren't added for it."]}}